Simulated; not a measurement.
{"formula": "Y2NiTe", "space_group": "Cmcm", "property": "Bader charges", "method": {"name": "r²SCAN, with Bader's analysis of the density", "program": "our DFT code", "known_error": "In our tests on over 100 crystals, our DFT code's and VASP's mean charges of an element differed by 0.01 e in the median, and by about 0.3 e at most, in perchlorates, where our DFT code's match a calculation with all the electrons."}, "notes": ["A Bader charge is not an oxidation state: in a salt it's usually smaller, and in an alloy it also counts how the atoms share the space.", "Our own script averages the atoms' charges, and gives any maximum of the density on a bond between two like atoms of a non-metal or metalloid to those atoms.", "Electrons between the atoms, as in an electride, count as an atom's unless the density has a maximum there.", "The values leave out spin–orbit coupling."], "structure": {"cell": {"a": 4.066, "b": 22.39, "c": 4.374}, "sites": [["Y", "4c", 0, 0.0548, 0.25], ["Y", "4c", 0, 0.3445, 0.25], ["Ni", "4c", 0, 0.4683, 0.25], ["Te", "4c", 0, 0.1936, 0.25]], "relaxed_in": "r²SCAN", "starting_structure": "a calculated one from the Alexandria database"}, "values": {"mean_charges_e": {"Y": 1.56, "Ni": -1.7, "Te": -1.43}, "mean_basin_volumes_Å3": {"Y": 17.3, "Ni": 26.0, "Te": 38.9}}, "ground_state": {"method": "r²SCAN", "program": "our DFT code", "energy_above_hull_meV_per_atom": 76, "magnetic_order": "none"}, "run_times": {"this_property": ["Our DFT code, r²SCAN single point with Bader charges (8 atoms, 480 k-points): 34 s on 4 vCPUs (AMD EPYC)."]}}